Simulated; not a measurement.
{"formula": "Ba2AgGa3", "space_group": "Fmmm", "property": "plasma frequency and Fermi velocity", "method": {"name": "r²SCAN", "program": "The DFT code and BoltzTraP2 26.3.1", "known_error": "In our tests on 28 metals, its plasma frequencies missed the measured ones by 13% in the median and were mostly too high, most of all in the magnets Fe and FeSn, at 1.7 and 2.6 times the measured."}, "notes": ["BoltzTraP2 interpolated the bands from 1875 irreducible k-points. The sums over the Fermi surface are at 300 K, without spin–orbit coupling. The plasma frequency is Drude's, unscreened. All electrons are taken to have one mean free path λ, which isn't calculated. Correlations that make electrons heavier are left out."], "structure": {"cell": {"a": 9.092, "b": 9.795, "c": 15.768}, "sites": [["Ba", "8f", 0.25, 0.25, 0.25], ["Ba", "8h", 0, 0.2317, 0], ["Ag", "8i", 0, 0, 0.1686], ["Ga", "8i", 0, 0, 0.3399], ["Ga", "16n", 0.2357, 0, 0.4198]], "relaxed_in": "r²SCAN", "starting_structure": "a calculated one from the Alexandria database"}, "values": {"plasma_frequency_eV": 2.79, "rms_fermi_velocity_1e5_m_per_s": 4.09, "resistivity_times_mean_free_path_1e-16_ohm_m2": 28.7, "lowest_plasma_frequency_eV": 1.52, "highest_plasma_frequency_eV": 3.33, "resistivity_times_mean_free_path_along_best_axis_1e-16_ohm_m2": 21.7, "resistivity_times_mean_free_path_along_worst_axis_1e-16_ohm_m2": 74.8}, "ground_state": {"method": "r²SCAN", "program": "dft", "energy_above_hull_meV_per_atom": 47, "magnetic_order": "none"}, "notes_on_the_results": {"notes": ["The plasma frequency is 3.33 eV along a, 3.16 along c and 1.52 along b, with a root mean square of 2.79. On their own k-mesh, these sums have 0.52 states per eV and atom at the Fermi level.", "The resistivity times λ is 21.7 × 10⁻¹⁶ Ω m² along a, 22.1 along c and 74.8 along b, with a harmonic mean of 28.7."]}, "run_times": {"this_property": ["r²SCAN single point with band energies, 10 runs (12 atoms, 147 k-points): from 11 s (bands at 45 k-points) to 54 s (bands at 938 k-points) on 16 vCPUs (AMD EPYC), summing to 6.3 min.", "BoltzTraP2, band interpolation and Boltzmann transport, 5 runs (12 atoms, 8 bands): from 3 s (45 irreducible k-points) to 27 s (1,875 irreducible k-points) on 4 vCPUs (AMD EPYC), summing to 45 s.", "Together these used 1.7 vCPU-hours."]}}